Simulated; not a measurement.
{"formula": "C33H24N4", "space_group": "P1", "property": "band gap", "method": {"name": "HSE06, without phonons or spin–orbit coupling, but for the values that name the coupling", "program": "dft", "known_error": ""}, "notes": ["Coordinates of k are in the reciprocal axes of the conventional cell."], "structure": {"cell": {"a": 4.54, "b": 5.862, "c": 21.87, "alpha": 89.31, "beta": 88.36, "gamma": 78.7}, "sites": [["C", "1a", 0, 0, 0], ["C", "1a", 0.0155, 0.4119, 0.2755], ["C", "1a", 0.0191, 0.7161, 0.6233], ["C", "1a", 0.0428, 0.2378, 0.7902], ["C", "1a", 0.1175, 0.3829, 0.8336], ["C", "1a", 0.1192, 0.8553, 0.5772], ["C", "1a", 0.1911, 0.0029, 0.7878], ["C", "1a", 0.2778, 0.15, 0.489], ["C", "1a", 0.3263, 0.0259, 0.0792], ["C", "1a", 0.3408, 0.2978, 0.8762], ["C", "1a", 0.3523, 0.3083, 0.4415], ["C", "1a", 0.3579, 0.7707, 0.5355], ["C", "1a", 0.4097, 0.1777, 0.1212], ["C", "1a", 0.4091, 0.9155, 0.8287], ["C", "1a", 0.4301, 0.4408, 0.9208], ["C", "1a", 0.4402, 0.9175, 0.4922], ["C", "1a", 0.4726, 0.7919, 0.0806], ["C", "1a", 0.4876, 0.0591, 0.8746], ["C", "1a", 0.5317, 0.6225, 0.3493], ["C", "1a", 0.6265, 0.0989, 0.164], ["C", "1a", 0.6401, 0.7462, 0.3023], ["C", "1a", 0.6511, 0.3474, 0.9598], ["C", "1a", 0.6653, 0.3889, 0.3601], ["C", "1a", 0.6909, 0.7143, 0.1231], ["C", "1a", 0.6523, 0.0469, 0.6589], ["C", "1a", 0.7696, 0.8659, 0.1659], ["C", "1a", 0.7447, 0.186, 0.6144], ["C", "1a", 0.7749, 0.1066, 0.9565], ["C", "1a", 0.7891, 0.8099, 0.6633], ["C", "1a", 0.882, 0.6431, 0.2643], ["C", "1a", 0.9097, 0.2872, 0.3227], ["C", "1a", 0.9999, 0.7793, 0.2134], ["C", "1a", 0.9773, 0.0944, 0.5719], ["H", "1a", 0.0062, 0.5642, 0.8367], ["H", "1a", 0.0761, 0.9288, 0.2324], ["H", "1a", 0.0648, 0.8104, 0.9969], ["H", "1a", 0.1236, 0.5334, 0.626], ["H", "1a", 0.1975, 0.6701, 0.1919], ["H", "1a", 0.1307, 0.8909, 0.7531], ["H", "1a", 0.2064, 0.3301, 0.2471], ["H", "1a", 0.2003, 0.4781, 0.4399], ["H", "1a", 0.3008, 0.3594, 0.1191], ["H", "1a", 0.3254, 0.6235, 0.9222], ["H", "1a", 0.3432, 0.7083, 0.3775], ["H", "1a", 0.4158, 0.6691, 0.0485], ["H", "1a", 0.4759, 0.5914, 0.5382], ["H", "1a", 0.5231, 0.735, 0.8272], ["H", "1a", 0.4719, 0.1185, 0.6909], ["H", "1a", 0.5372, 0.9275, 0.295], ["H", "1a", 0.6252, 0.8627, 0.4599], ["H", "1a", 0.6894, 0.22, 0.196], ["H", "1a", 0.6424, 0.3685, 0.6105], ["H", "1a", 0.7373, 0.4496, 0.9933], ["H", "1a", 0.7108, 0.702, 0.6985], ["H", "1a", 0.8014, 0.5323, 0.1229], ["H", "1a", 0.8685, 0.3015, 0.7578], ["H", "1a", 1.0137, 0.1079, 0.3322], ["N", "1a", 0.0548, 0.2371, 0.5276], ["N", "1a", 0.1059, 0.1246, 0.0382], ["N", "1a", 0.581, 0.2443, 0.4057], ["N", "1a", 0.6975, 0.9655, 0.9155]], "relaxed_in": "r²SCAN+rVV10", "starting_structure": "a measured one from the Crystallography Open Database"}, "values": {"band_gap_eV": 2.74, "gap_type": "indirect", "valence_top_at": "zone-boundary point k = (0.5, 0.5, 0.5)", "conduction_bottom_at": "zone-boundary point k = (0, 0, 0.5)", "least_direct_gap_eV": 3.04, "least_direct_gap_at": "zone-boundary point k = (0.5, 0.5, 0.5)", "band_gap_with_spin_orbit_eV": 2.74}, "ground_state": {"method": "r²SCAN+rVV10", "program": "dft", "energy_above_hull_meV_per_atom": 195, "band_gap_eV": 2.13, "magnetic_order": "none"}, "notes_on_the_results": {"notes": ["Spin–orbit coupling doesn't change the gap in r²SCAN on this structure, and so is taken not to change HSE06's.", "The remaining notes are on the crystal's structure and ground state.", "Its volume ends 5% smaller than in the measured structure from which it began. The calculation leaves out thermal and zero-point expansion."]}, "run_times": {"this_property": ["HSE06 single point with band energies (61 atoms, 20 k-points, bands at 6 k-points): 62 s on 32 vCPUs (Intel Xeon).", "r²SCAN single point, 2 runs (61 atoms): 13 s (20 k-points) and 36 s (70 k-points) on 16 vCPUs (Intel Xeon).", "r²SCAN single point with band energies, 3 runs (61 atoms, 20 k-points): from 16 s (bands at 15 k-points) to 48 s (bands at 38 k-points) on 16 vCPUs, summing to 96 s.", "r²SCAN+SOC single point with band energies (61 atoms, 20 k-points, with a search for the band edges over many further k-points): 85 s on 16 vCPUs (AMD EPYC).", "Together these used 94 vCPU-minutes.", "Of these, the runs added for a study of the band edges with spin–orbit coupling (methods run: r²SCAN, r²SCAN+SOC) used 61 vCPU-minutes.", "A calculation may also rest on runs that weren't added for it."]}}